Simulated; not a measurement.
{"formula": "FeIr", "space_group": "Pnma", "property": "relaxed structure and formation energy", "method": {"name": "r²SCAN", "program": "dft", "known_error": "On magnetic metals in our tests, it missed measured formation enthalpies by 0.08 eV per atom and volumes by 2% on average. Its competing phases and elements may have used any of our builds. Put on one zero, their energies agreed within 0.13 meV per atom in nine of ten, but about one magnetic run in fifty ended in another state."}, "notes": ["A learned potential took the relaxation's first steps, and DFT finished it. No distortion of lower symmetry was looked for, except any that an order of spins or orbitals brings, so the crystal may be unstable against one.", "The values with spin–orbit coupling rest on a further run, with no atom moved and the spins started along c. All the others leave it out.", "The hull is built from a list of measured and predicted phases of these elements, in the same method. Most of those were relaxed by a learned potential and then loosely by DFT, which in a few left the potential's cell as it was.", "In our tests the cohesive energies of 22 transition metals missed by 0.4 eV per atom on average, and a compound carries its elements' errors in proportion.", "The states at the Fermi level are averaged over about 0.1 eV.", "The formation energy is relative to ferromagnetic bcc Fe and fcc Ir.", "r²SCAN puts the magnetic metals Cr, Fe and Co too low in energy beside many of their compounds, so one that has been made can seem unstable, most of all where that element is among its competing phases. In our tests, the formation energies of CoSb, Co₂P, Zr₂Co, HfCo₂, FeGe, FeSi and Cr₃Si lay about 0.1 to 0.2 eV per atom above measured ones, but those of Pt's alloys with Cr or Fe (CrPt₃, FePt, FePt₃ and Fe₃Pt) lay about as far below.", "r²SCAN can give a metal moments that are too large, or that the real one lacks, and can choose the wrong order."], "caution": "Some of these results are doubtful; see the notes after them.", "structure": {"cell": {"a": 4.697, "b": 4.29, "c": 5.232}, "sites": [["Fe", "4c", 0.0885, 0.25, 0.1288], ["Ir", "4c", 0.0959, 0.25, 0.6303]], "relaxed_in": "r²SCAN", "before_relaxation": {"source": "a calculated one from the Alexandria database", "space_group": "Pnma", "cell": {"a": 4.611, "b": 4.235, "c": 5.274}, "sites": [["Fe", "4c", 0.0817, 0.25, 0.124], ["Ir", "4c", 0.0915, 0.25, 0.6272]]}}, "values": {"formation_energy_eV_per_atom": -0.082, "energy_above_hull_meV_per_atom": 118, "cohesive_energy_eV_per_atom": 5.98, "band_gap_eV": 0.0, "states_at_fermi_level_per_eV_per_atom": 0.76, "unenhanced_sommerfeld_coefficient_mJ_per_K2_per_mol_of_atoms": 1.8, "density_g_per_cm3": 15.63, "volume_Å3_per_atom": 13.18, "magnetic_order": "antiferromagnetic", "kind_of_order_is_decided_in_this_method": true, "net_moment_μB_per_formula_unit": 0.0, "formation_energy_with_spin_orbit_eV_per_atom": -0.086, "band_gap_with_spin_orbit_eV": 0.0, "states_at_fermi_level_with_spin_orbit_per_eV_per_atom": 0.75, "dimensions_of_bonding": 3, "is_polar": false, "nearest_neighbours_Å": {"Fe–Ir": 2.61}, "neighbours": {"Fe": "8 Ir at 2.61 to 2.74 Å and 4 Fe at 2.67 Å [anticuboctahedron]", "Ir": "8 Fe at 2.61 to 2.74 Å and 4 Ir (2 at 2.66 and 2 at 2.70 Å) [anticuboctahedron]"}, "lowest_mixture_of_other_formulas": [{"formula": "Fe9Ir7", "space_group": "Pm-3m", "share_of_atoms": 0.8, "formation_energy_eV_per_atom": -0.153, "structure_is_by_analogy": true}, {"formula": "FeIr3", "space_group": "I4/mmm", "share_of_atoms": 0.2, "formation_energy_eV_per_atom": -0.099, "structure_is_from": "the Materials Project"}], "energy_above_that_mixture_meV_per_atom": 60}, "notes_on_the_results": {"notes": ["The crystal lies 118 meV per atom above another structure of this formula, one built by analogy with a form of FeRh, in space group Pm-3m. That structure has a formation energy of −0.200 eV per atom and 13.4 Å³ per atom, and is listed with 2 atoms in its primitive cell. On its own mesh of k-points, that structure's gap is zero in r²SCAN.", "In its magnetic order, a distortion strains the crystal by up to 0.7% and shifts atoms by up to 0.02 Å, which is averaged out in the structure that is given."]}, "run_times": {"relaxation_and_ground_state": ["The learned potential PET-OMat, first guess at the structure, which DFT may not use (8 atoms): 8 s on 4 vCPUs (AMD EPYC).", "r²SCAN single point, 7 runs (8 atoms): from 9 s (96 k-points, spin-polarised) to 27 s (420 k-points, spin-polarised, light settings) on 4 vCPUs (AMD EPYC), summing to 2.1 min.", "r²SCAN single point, 13 runs (spin-polarised): from 9 s (8 atoms, 420 k-points, light settings) to 32 s (16 atoms, 432 k-points) on 16 vCPUs (AMD EPYC), summing to 3.7 min.", "r²SCAN relaxation, 3 runs (spin-polarised): from 16 s (16 atoms, 192 k-points, 6 steps) to 30 s (8 atoms, 360 k-points, 9 steps) on 16 vCPUs (AMD EPYC), summing to 68 s.", "r²SCAN single point with band energies (16 atoms, 432 k-points, bands at 311 k-points, spin-polarised): 78 s on 16 vCPUs (AMD EPYC).", "r²SCAN single point with density of states (16 atoms, 105 k-points, 840-point k-mesh for the density of states, spin-polarised): 30 s on 16 vCPUs (AMD EPYC).", "r²SCAN+SOC single point with density of states (16 atoms, 105 k-points, 840-point k-mesh for the density of states): 2.6 min on 16 vCPUs (AMD EPYC).", "Together these used 2.6 vCPU-hours."]}}